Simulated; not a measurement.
{"formula": "CaAl2P2", "space_group": "P6_3/mmc", "property": "dielectric response", "method": {"name": "r²SCAN perturbation theory, at 0 K", "program": "dft", "known_error": "In our tests against measurements, in r²SCAN, electronic permittivities of main-group and closed-shell compounds were typically 4% too high (65 crystals), and static ones under 20 were 4% off (85, mostly measured at room temperature)."}, "notes": ["In our tests on crystals that have gaps under 1.5 eV and no Pb or Bi, the electronic permittivity was up to 40% off.", "The indices and the reflectance, at normal incidence, hold well below the gap and above the vibrations, and the polarisability is by Clausius and Mossotti's relation. A single permittivity is a mean over directions, and the single index and the reflectance follow from the mean electronic permittivity. The principal indices are listed lowest first, and the birefringence is their spread.", "Tensors have x along a and y in the plane of a and b, and a Born tensor is that of the atom at its site's listed position, with a row for each direction of the field.", "The listed frequencies are harmonic, at Γ and transverse, with each degenerate set given once. Stability away from Γ wasn't calculated."], "caution": "Some of these results are doubtful; see the notes after them.", "structure": {"cell": {"a": 3.833, "c": 16.77}, "sites": [["Ca", "2a", 0, 0, 0], ["Al", "4f", "1/3", "2/3", 0.1729], ["P", "4f", "1/3", "2/3", 0.6132]], "relaxed_in": "r²SCAN", "starting_structure": "a calculated one, made by putting other elements into a structure from the Materials Project or the Crystallography Open Database and relaxing it with the learned potential PET-OMat"}, "values": {"static_permittivity": 13.9, "electronic_permittivity": 9.13, "ionic_permittivity": 4.74, "refractive_index": 3.02, "principal_refractive_indices": [2.99, 2.99, 3.085], "birefringence": 0.094, "reflectance_below_the_gap": 0.253, "electronic_polarisability_Å3_per_formula_unit": 18.6, "static_permittivity_tensor": [[13.3, 0, 0], [0, 13.3, 0], [0, 0, 15.0]], "electronic_permittivity_tensor": [[8.94, 0, 0], [0, 8.94, 0], [0, 0, 9.51]], "born_charges_e": [{"site": "Ca", "mean": 2.48, "tensor": [[2.1, 0, 0], [0, 2.1, 0], [0, 0, 3.25]]}, {"site": "Al", "mean": 1.72, "tensor": [[1.99, 0, 0], [0, 1.99, 0], [0, 0, 1.18]]}, {"site": "P", "mean": -2.96, "tensor": [[-3.04, 0, 0], [0, -3.04, 0], [0, 0, -2.81]]}], "infrared_active_frequencies_cm-1": [170, 249, 328, 361], "permittivity_that_each_adds": [0.71, 1.37, 0.46, 2.2], "other_optical_frequencies_cm-1": [69, 97, 125, 144, 148, 176, 242, 310, 357, 359, 363, 363, 449, 450], "highest_polar_longitudinal_frequency_cm-1": 424}, "ground_state": {"method": "r²SCAN", "program": "dft", "energy_above_hull_meV_per_atom": 25, "magnetic_order": "none"}, "notes_on_the_results": {"notes": ["The k-mesh may be coarse for the vibrations. It wasn't refined further, since a small error in their forces would change the static permittivity by under 4%.", "Of the 4.74 that the ions add to the mean permittivity, 2.20 comes from the vibration at 361 cm⁻¹ (kinetic energy 53% P and 46% Al), 1.37 from that at 249 cm⁻¹ (70% Ca and 27% P) and 0.71 from that at 170 cm⁻¹ (73% Ca and 19% Al). The polar vibrations' mean frequency, weighted by what each adds and taken over inverse squares, is 265 cm⁻¹.", "The lowest optical vibration's kinetic energy is 36% Ca, 36% P and 28% Al, and the highest one's 87% Al and 13% P.", "The structure's symmetry forbids piezoelectricity.", "The remaining notes are on the crystal's structure and ground state.", "At its size, the gap in r²SCAN is typically 20 to 40% too narrow, by our tests, and can be under half the real one."]}, "run_times": {"this_property": ["r²SCAN DFPT Γ-point phonons, permittivity and Born charges with their ground state (10 atoms, 98 k-points, 300-point k-mesh for the density and further k-points of its own for the field's response): 26 s on 16 vCPUs (Intel Xeon)."]}}